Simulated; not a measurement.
{"formula": "BiSbO4", "space_group": "C2/c", "property": "point defect", "of": {"defect": "N on O's site", "site": ["O", "8f", 0.1879, 0.4599, 0.6828]}, "method": {"name": "HSE06 supercell at one k-point, with the atoms held where r²SCAN left them after a search in PBEsol, and corrected for its size", "program": "VASP 6.6.1, with our DFT code for the band gap and the permittivities, and pydefect 0.10.1 for the correction", "known_error": "Only two deep acceptors' levels were checked, which were 0.06 and 0.13 eV deeper than measured."}, "notes": ["Charges from +1 to −1 were calculated, in a supercell of 60 atoms whose images lie 9.5 Å apart. There, at one mean-value k-point, away from Γ, VASP relaxed twelve defect structures with PBEsol, and then, with r²SCAN, the best at each charge that the defect held. A relaxation stops, often at its first step in the second functional, once it is predicted to gain under 4 meV more in the first or 8 meV in the second, and that gain is counted. One that runs out of steps may have up to 50 meV left. The size correction (after Kumagai and Oba) uses a static permittivity of 15 to 25 by axis. Of two sites it is on the one that is lowest at a charge of −1, by 0.16 eV in PBEsol. Its other charges were started only there, and on another site its levels may differ.", "Each charge's spin was chosen at a k-point that splits degenerate levels, and in PBEsol unless another came close there, so a higher one may be the true one. Only the nearest neighbours are listed, so longer bonds may be left out.", "In such a compound of Bi, HSE06's gap may be too wide as well as too narrow, and the levels' depths err with it.", "The remaining notes are on the crystal's structure and ground state.", "With spin–orbit coupling a gap in r²SCAN is usually too narrow, so it needn't be nearer the real one than the gap without."], "values": {"host_band_gap_eV": 4.29, "stable_charges": [1, 0, -1], "transition_levels": [{"charges": "+1/0", "above_valence_band_eV": 1.23, "below_conduction_band_eV": 3.07}, {"charges": "0/-1", "above_valence_band_eV": 2.01, "below_conduction_band_eV": 2.28}]}, "structure": {"cell": {"a": 12.056, "b": 4.917, "c": 5.507, "beta": 104.96}, "sites": [["Bi", "4e", 0, 0.2379, 0.25], ["Sb", "4c", 0.25, 0.25, 0], ["O", "8f", 0.0963, 0.0921, 0.9614], ["O", "8f", 0.1879, 0.4599, 0.6828]], "relaxed_in": "r²SCAN", "starting_structure": "a measured one from the Crystallography Open Database"}, "ground_state": {"method": "r²SCAN", "program": "our DFT code", "energy_above_hull_meV_per_atom": 0, "magnetic_order": "none"}, "notes_on_the_results": {"notes": ["VASP then ran HSE06 on three of the defect's structures and on the perfect cell, with the atoms held. Those are the states that were stable in r²SCAN or might become so, and the hybrid hasn't tested any other charge. The valence-band top is the perfect cell's highest level, moved by r²SCAN's step from its k-point to the true top, and the gap of 4.3 eV is HSE06's by our DFT code. These values leave out spin–orbit coupling, which narrows the ground state's gap by 0.19 eV.", "As the Fermi level rises through the gap, the defect's charge goes from +1 to 0, then −1. (+1/0) lies 1.23 eV above the valence-band top and 3.07 eV below the conduction-band bottom. (0/−1) lies 2.01 eV above the valence-band top and 2.28 eV below the conduction-band bottom.", "Counting from the valence-band top, the study from r²SCAN's energies, in the same gap, has (+1/0) at 1.25 eV; (0/−1) at 2.08 eV.", "At a charge of −1, it has 2 Sb at 2.02 Å, where O had 2 Sb at 2.00 Å. At a charge of 0, with one unpaired electron and 79% of the atoms' spin on one N, it has 2 Sb at 2.09 Å, where O had 2 Sb at 2.00 Å. At a charge of +1, with two unpaired electrons and 80% of the atoms' spin on one N, it has 2 Sb at 2.14 Å, where O had 2 Sb at 2.00 Å.", "The remaining notes are on the crystal's structure and ground state.", "Without spin–orbit coupling, a wide gap in r²SCAN of an oxide of Bi is typically within about 10% of the measured edge of absorption."]}, "run_times": {"this_property": ["Our DFT code, r²SCAN single point (12 atoms, 60 k-points): 7 s on 4 vCPUs (AMD EPYC).", "Our DFT code, HSE06 single point with band energies (12 atoms, 48 k-points, bands at 1 k-point): 37 s on 16 vCPUs (AMD EPYC).", "Our DFT code, r²SCAN single point with band energies (12 atoms, 120 k-points, bands at 4 k-points): 11 s on 4 vCPUs (AMD EPYC).", "Our DFT code, r²SCAN DFPT Γ-point phonons, permittivity and Born charges with their ground state (12 atoms, 60 k-points, further k-points of its own for the field's response): 15 s on 16 vCPUs (AMD EPYC).", "pydefect, finite-size charge corrections, 13 runs: 2 to 3 s each on 4 vCPUs (AMD EPYC), summing to 30 s.", "Its runs, timed or not, include those on the perfect crystal, and the semilocal search for the defect's structures."]}}